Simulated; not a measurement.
{"formula": "La3Th2UN6", "space_group": "C2/m", "property": "electric field gradients and quadrupole couplings", "method": {"name": "r²SCAN", "program": "dft", "known_error": "In our tests on 74 crystals, none a known magnet or with a U, 83 quadrupole couplings lay typically 10% from the measured ones, but small ones can be far off, and in four salts with nearly degenerate d orbitals Fe's Mössbauer splittings were mostly 1.6 to 3 times too large."}, "notes": ["The gradients are for atoms at rest. Vzz is the tensor's principal value of largest size. A coupling is the size of eQVzz/h, for the isotope's tabulated quadrupole moment Q (Stone, IAEA, INDC(NDS)-0833, 2021). A site's number counts its element's sites in the structure's order.", "Spin–orbit coupling is left out, which can move the gradients at and beside Th and U. In our tests it moved some heavy elements' by next to nothing, and Bi's in Bi₂Se₃ by over half.", "We haven't compared a gradient at Th with measurement, so the known error doesn't cover it.", "The gradients are those of the magnetic state, whose order, uneven filling of the orbitals or slight distortion can give a site a gradient or an asymmetry that the structure's symmetry forbids. Where it makes a site's atoms differ, the largest is given. An NQR line leaves out the hyperfine field of that order, which would split it.", "The remaining notes are on the crystal's structure and ground state.", "A partly filled 5f shell has several states in r²SCAN, and a calculation can end in one that is up to 0.1 eV per atom above the lowest, with another gap and another ranking of the magnetic orders. In our tests, r²SCAN's volumes for metals with moments on uranium ran from 4% too small to 7% too large. In our tests against measurement, r²SCAN bound U₂N₃ too strongly, by 0.12 to 0.15 eV per atom, though it had UN's formation energy right.", "DFT can miss strong correlation in the 5f bands of uranium, so the real states at the Fermi level may be quite different.", "r²SCAN can give a metal moments that are too large, or that the real one lacks, and can choose the wrong order."], "caution": "Some of these results are doubtful; see the notes after them.", "structure": {"cell": {"a": 6.314, "b": 10.928, "c": 6.364, "beta": 109.3}, "sites": [["La", "2a", 0, 0, 0], ["La", "4g", 0, 0.3327, 0], ["Th", "4h", 0, 0.1665, 0.5], ["U", "2d", 0, 0.5, 0.5], ["N", "4i", 0.261, 0, 0.7139], ["N", "8j", 0.2241, 0.3456, 0.7084]], "relaxed_in": "r²SCAN", "starting_structure": "a calculated one from the Alexandria database"}, "values": {"sites": {"La1": {"Vzz_1e21_V_per_m2": -14.1, "asymmetry": 0.36, "isotope": "139La", "quadrupole_coupling_size_MHz": 70.5, "highest_NQR_line_MHz": 14.9}, "La2": {"Vzz_1e21_V_per_m2": -10.8, "asymmetry": 0.1, "isotope": "139La", "quadrupole_coupling_size_MHz": 53.7, "highest_NQR_line_MHz": 11.5}, "Th": {"Vzz_1e21_V_per_m2": 33.5, "asymmetry": 0.06, "isotope": "229Th", "quadrupole_coupling_size_MHz": 2522, "highest_NQR_line_MHz": 756}, "U": {"Vzz_1e21_V_per_m2": null}, "N1": {"Vzz_1e21_V_per_m2": 0.48, "asymmetry": 0.5, "Vzz_axis": "at 30° to its shortest bond (to U)", "isotope": "14N", "quadrupole_coupling_size_MHz": 0.238, "highest_NQR_line_MHz": 0.208}, "N2": {"Vzz_1e21_V_per_m2": 0.55, "asymmetry": 0.47, "isotope": "14N", "quadrupole_coupling_size_MHz": 0.274, "highest_NQR_line_MHz": 0.237}}}, "ground_state": {"method": "r²SCAN", "program": "dft", "energy_above_hull_meV_per_atom": 0, "magnetic_order": "antiferromagnetic"}, "notes_on_the_results": {"notes": ["In 10²¹ V/m², Vzz comes out as +20.6 (asymmetry 0.22) at U. That isn't given as a value, since the f shell may be partly filled, and this calculation can't be relied on for which of its orbitals are filled.", "By Löwdin's projections, N1's p orbital along the axis of Vzz holds 1.34 electrons, and the two across it 1.36 each on average; N2's p orbital along the axis of Vzz holds 1.34 electrons, and the two across it 1.36 each on average. These counts move charge from anions to cations, so they compare only between sites with like neighbours, and to about 0.03 electron. In our tests an imbalance of under 0.2 electron followed the gradient poorly.", "At La1, La2 and Th, a coarser mesh of k-points may change the gradient by up to a quarter, or by 0.04 × 10²¹ V/m² where it is small.", "The remaining notes are on the crystal's structure and ground state.", "The ground state's moments on uranium are the spins alone, without the orbital moments that spin–orbit coupling brings. The real moments on uranium, and their order, may be quite different, and in many such metals they vanish."]}, "run_times": {"this_property": ["r²SCAN single point with electric field gradients, 2 runs (24 atoms, spin-polarised): 73 s (240 k-points) and 5.2 min (480 k-points) on 16 vCPUs.", "r²SCAN single point (24 atoms, 256 k-points, spin-polarised): 4.2 min on 16 vCPUs (Intel Xeon).", "Together these used 2.8 vCPU-hours."]}}